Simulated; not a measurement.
{"formula": "BaPdZnSn2", "space_group": "I-4m2", "property": "Bader charges", "method": {"name": "r²SCAN, with Bader's analysis of the density", "program": "our DFT code", "known_error": "In our tests on over 100 crystals, our DFT code's and VASP's mean charges of an element differed by 0.01 e in the median, and by about 0.3 e at most, in perchlorates, where our DFT code's match a calculation with all the electrons."}, "notes": ["A Bader charge is not an oxidation state: in a salt it's usually smaller, and in an alloy it also counts how the atoms share the space.", "Our own script averages the atoms' charges, and gives any maximum of the density on a bond between two like atoms of a non-metal or metalloid to those atoms.", "Electrons between the atoms, as in an electride, count as an atom's unless the density has a maximum there.", "The values leave out spin–orbit coupling."], "structure": {"cell": {"a": 4.713, "c": 11.395}, "sites": [["Ba", "2a", 0, 0, 0], ["Pd", "2c", 0, 0.5, 0.25], ["Zn", "2d", 0, 0.5, 0.75], ["Sn", "4e", 0, 0, 0.3684]], "relaxed_in": "r²SCAN", "starting_structure": "a calculated one from the Alexandria database"}, "values": {"mean_charges_e": {"Ba": 1.26, "Pd": -0.74, "Zn": 0.0, "Sn": -0.26}, "mean_basin_volumes_Å3": {"Ba": 27.3, "Pd": 24.2, "Zn": 18.6, "Sn": 28.2}}, "ground_state": {"method": "r²SCAN", "program": "our DFT code", "energy_above_hull_meV_per_atom": 67, "magnetic_order": "none"}, "run_times": {"this_property": ["Our DFT code, r²SCAN single point with Bader charges (5 atoms, 864 k-points): 49 s on 4 vCPUs (Intel Xeon)."]}}